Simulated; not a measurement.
{"formula": "RbLiFe2I8", "space_group": "P-3", "property": "band gap", "method": {"name": "HSE06, without phonons or spin–orbit coupling, but for the values that name the coupling", "program": "dft", "known_error": "In our tests on 44 magnetic insulators of 3d metals, HSE06 missed the measured gap, mostly an edge of absorption, by 0.7 eV on average, and was usually too wide."}, "notes": ["Whether the gap is direct is judged in the zone of the magnetic cell, which is twice as large as the crystal's primitive cell and folds its bands.", "That is with the moments along c, and is only an estimate, since a magnet's band edges may be other states in the two methods.", "The remaining notes are on the crystal's structure and ground state.", "r²SCAN+U+rVV10 can choose the wrong magnetic order, or give one to a crystal that really has none."], "caution": "The crystal's structure or ground state is in some doubt; see the notes after the results.", "structure": {"cell": {"a": 7.204, "c": 10.218}, "sites": [["Rb", "1a", 0, 0, 0], ["Li", "1b", 0, 0, 0.5], ["Fe", "2d", "1/3", "2/3", 0.252], ["I", "2d", "1/3", "2/3", 0.0024], ["I", "6g", -0.0057, 0.3267, 0.3269]], "relaxed_in": "r²SCAN+U+rVV10 (U = 2.5 eV on Fe)", "starting_structure": "a calculated one from the Alexandria database"}, "values": {"band_gap_eV": 2.22, "gap_type": "indirect", "least_direct_gap_eV": 2.25, "band_gap_with_spin_orbit_eV": 2.06, "sizes_of_the_largest_moments_within_atomic_spheres_μB": {"Fe": 3.88, "I": 0.13}}, "ground_state": {"method": "r²SCAN+U+rVV10", "program": "dft", "energy_above_hull_meV_per_atom": 55, "band_gap_eV": 1.5, "band_gap_with_spin_orbit_eV": 1.34, "magnetic_order": "antiferromagnetic"}, "notes_on_the_results": {"notes": ["The gap with spin–orbit coupling is HSE06's, less the 0.16 eV that the coupling takes from the gap in r²SCAN+U+rVV10 on this structure.", "The remaining notes are on the crystal's structure and ground state.", "In its magnetic order, a distortion shifts atoms by up to 0.01 Å, which is averaged out in the structure that is given.", "The ground state's band edges weren't searched for again with spin–orbit coupling, so its gap with that may be too wide."]}, "run_times": {"this_property": ["HSE06 single point with band energies (24 atoms, 6 k-points, bands at 8 k-points, spin-polarised): 3.1 min on 32 vCPUs (Intel Xeon)."]}}